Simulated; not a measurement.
{"formula": "Ti2Pt2GaBi", "space_group": "I-42d", "property": "surface energy and band edges", "of": {"face": "(1 0 1)", "termination": "half a plane of Pt, with TiBi at 0.71 Å beneath it as cut"}, "method": {"name": "r²SCAN on a slab, with HSE06 for the band edges that are marked so", "program": "dft", "known_error": "In our tests on ten faces, ionisation energies were on average 0.4 eV off in HSE06 and 0.8 in r²SCAN, and up to 1.1 and 1.7 too low (MgO), and seven faces' affinities 0.3 and 0.4 eV off on average, and up to 0.9 and 1.2; the surface energy is untested."}, "notes": ["The band edges are the crystal's own, and leave out the face's states in the gap.", "The cut leaves half of one plane on each side, and a face that ends in a whole plane can have very different values.", "The cut breaks 9.4 Ti–Bi (3.08 to 3.16 Å), 7.1 Pt–Bi (2.74 Å), 4.7 Ti–Ga (3.08 Å), 2.4 Pt–Ga (2.60 Å) and 2.4 Ti–Pt (2.54 Å) bonds per nm², besides 7.1 Ti–Pt (2.79 Å) contacts, for the two new faces together.", "The slab is bare and stoichiometric. A learned potential (PET-OMat) chose its cut and starting positions, from which r²SCAN relaxed it, with its middle held. A reconstruction may have been missed.", "The remaining notes are on the crystal's structure and ground state.", "In an intermetallic compound, boride, carbide or silicide of a transition metal, the gap in r²SCAN can be too wide as well as too narrow.", "With spin–orbit coupling a gap in r²SCAN is usually too narrow, so it needn't be nearer the real one than the gap without."], "values": {"surface_energy_J_per_m2": 1.57, "ionisation_energy_eV": 4.45, "electron_affinity_eV": 3.55, "ionisation_energy_hse06_eV": 4.57, "electron_affinity_hse06_eV": 3.36, "gap_at_face_eV": 0.17, "filled_surface_states_above_valence_top_eV": 0.22, "empty_surface_states_below_conduction_bottom_eV": 0.51, "tensile_surface_stress_averaged_over_directions_N_per_m": 2.2, "outer_atoms_move_out_from_slab_middle_A": {"Pt": -0.34}}, "structure": {"cell": {"a": 6.167, "c": 12.265}, "sites": [["Ti", "8c", 0, 0, 0.2428], ["Pt", "8d", 0.2298, 0.25, 0.125], ["Ga", "4a", 0, 0, 0], ["Bi", "4b", 0, 0, 0.5]], "relaxed_in": "r²SCAN", "starting_structure": "a calculated one from the Open Quantum Materials Database", "slab": {"atoms": 72, "thickness_A": 16.5, "surface_cell": {"a": 6.17, "b": 13.73, "gamma": 90.0}}}, "ground_state": {"method": "r²SCAN", "program": "dft", "energy_above_hull_meV_per_atom": 0, "magnetic_order": "none"}, "notes_on_the_results": {"notes": ["The values leave out spin–orbit coupling, which takes the crystal's gap from 0.90 to 0.80 eV, and can move both band edges.", "Another cut of this face gives 1.57 J/m², as the mean of its two sides."]}, "run_times": {"this_property": ["The learned potential PET-OMat, first guess at the structure, which DFT may not use (12 atoms): 11 s on 4 vCPUs (AMD EPYC).", "The learned potential PET-OMat, screening and relaxations of candidate slabs, 3 runs (at most 128 atoms): from 42 s (1 face) to 4.4 min (12 faces) on 16 vCPUs (Intel Xeon), summing to 5.8 min.", "r²SCAN single point, 22 runs: from 22 s (36 atoms, 20 k-points, cell with vacuum) to 8.4 min (60 atoms, 56 k-points, cell with vacuum) on 16 vCPUs, summing to 47 min.", "r²SCAN single point, 5 runs: from 57 s (24 atoms, 16 k-points, cell with vacuum) to 3.0 min (24 atoms, 105 k-points) on 4 vCPUs (Intel Xeon), summing to 7.8 min.", "r²SCAN relaxation in a fixed cell, 13 runs (cell with vacuum): from 35 s (24 atoms, 12 k-points, 5 steps) to 4.5 min (72 atoms, 8 k-points, 5 steps) on 16 vCPUs, summing to 23 min.", "HSE06 single point with band energies (12 atoms, 75 k-points, bands at 1 k-point): 27 s on 16 vCPUs (AMD EPYC).", "r²SCAN single point with band energies (12 atoms, 75 k-points, bands at 1 k-point): 19 s on 4 vCPUs (Intel Xeon).", "r²SCAN single point with band energies, 4 runs (cell with vacuum): from 69 s (36 atoms, 81 k-points, bands at 16 k-points) to 5.7 min (60 atoms, 56 k-points, bands at 20 k-points) on 16 vCPUs, summing to 12 min.", "HSE06 single point, 5 runs (cell with vacuum): from 1.9 min to 6.4 min (both of those: 36 atoms, 9 k-points) on 16 vCPUs, summing to 20 min.", "Together these used 29 vCPU-hours.", "These runs were for 5 cuts of its faces together."]}}